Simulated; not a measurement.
{"formula": "TlBr", "space_group": "Pm-3m", "property": "relaxed structure and ground state", "method": {"name": "PBE+D3", "program": "dft", "in_general": "The crystal is relaxed with density functional theory in a plane-wave PAW code, using PBE+D3, with spin. That is PBE, a GGA functional, with the D3(BJ) correction for dispersion forces. DFT starts from a learned potential's guess (PET-MAD or PET-OMat) where that lies near the starting structure, and from the starting structure too where the guess goes far. A few collinear magnetic orders are tried wherever a moment survives, and the relaxation keeps the starting symmetry unless such an order lowers it. All this is at 0 K, for perfectly ordered crystals, without zero-point energy, spin–orbit coupling or a Hubbard U.", "caveats": ["Spin–orbit coupling, which is left out, may narrow this gap. In our tests on 202 insulators with thallium, pooled over methods from PBE and r²SCAN to hybrids and G₀W₀, it took 0.15 eV off the gap in the median, and up to 1.0."]}, "caution": "Some of these results are doubtful; see the notes after them.", "values": {"volume_Å3_per_atom": 34.1, "density_g_per_cm3": 6.92, "formation_energy_eV_per_atom": -0.852, "band_gap_eV": 2.05, "least_direct_gap_eV": 2.05, "magnetic_order": "none"}, "structure": {"cell": {"a": 4.086}, "sites": [["Tl", "1a", 0, 0, 0], ["Br", "1b", 0.5, 0.5, 0.5]], "relaxed_in": "PBE+D3", "starting_structure": "a measured one from the Crystallography Open Database", "before_relaxation": {"space_group": "Pm-3m", "cell": {"a": 3.98}, "sites": [["Tl", "1a", 0, 0, 0], ["Br", "1b", 0.5, 0.5, 0.5]]}}, "measured": ["Measured at an unlisted temperature: a = 3.980 Å (Wyckoff, Crystal Structures, volume 1, 1963; COD 9008825). The relaxed volume is 8.2% larger."], "notes_on_the_results": {"notes": ["Relaxed TlBr: space group Pm-3m, 2 atoms in the primitive cell, 34.10 Å³ per atom, 6.92 g/cm³", "Neighbours: Tl has 8 Br at 3.54 Å [TlBr₈ cube]. Br has 8 Tl at 3.54 Å.", "Formation energy: −0.852 eV per atom, from hcp Tl (space group P6_3/mmc) and solid Br₂ (space group Cmce).", "D3's coefficients for Tl aren't steady in this crystal. As its lengths go from 85% to 102%, their change moves D3's energy by 54 meV per atom, by the program s-dftd3. In our tests of HSE06+D3, crystals in which it moved by over 8 meV per atom typically came out 2% larger in volume than in r²SCAN+rVV10, and others 3% smaller. So this cell and its energy may be false.", "Magnetism: no moments survive from a start with parallel spins.", "Band gap (PBE+D3): 2.05 eV, direct, at X. Spin–orbit coupling, which is left out, may narrow this gap. In our tests on 202 insulators with thallium, pooled over methods from PBE and r²SCAN to hybrids and G₀W₀, it took 0.15 eV off the gap in the median, and up to 1.0."], "on_the_method": {"caveats": ["D3's coefficients for Tl aren't steady in this crystal. As its lengths go from 85% to 102%, their change moves D3's energy by 54 meV per atom, by the program s-dftd3. In our tests of HSE06+D3, crystals in which it moved by over 8 meV per atom typically came out 2% larger in volume than in r²SCAN+rVV10, and others 3% smaller. So this cell and its energy may be false.", "D3's coefficients change steeply with this crystal's size, which may have given it a false cell, energy, modulus or magnetic order."]}}, "run_times": {"this_calculation": ["PBE+D3 single point (2 atoms, 128 k-points, spin-polarised): 1 s on 4 vCPUs (Intel Xeon).", "PBE+D3 relaxation, 2 runs (2 atoms): 2 s (9×9×9 k-mesh, 4 steps) and 3 s (128 k-points, 13 steps) on 4 vCPUs (Intel Xeon).", "PBE+D3 single point with band energies, 2 runs (2 atoms, 128 k-points): 1 s (bands at 49 k-points) and 1 s (bands at 21 k-points) on 4 vCPUs (Intel Xeon).", "s-dftd3, D3 dispersion energies at several volumes (2 atoms): 1 s on 4 vCPUs (AMD EPYC).", "Together these used 36 vCPU-seconds."]}}